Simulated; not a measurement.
{"material": "P6₃/mmc Ho(0001) on Fm-3m YB₁₂(111)", "family": "joints between two conductors", "design": {"substrate": "YB12", "film": "Ho", "fit": 1}, "method": "One abrupt interface between two stoichiometric slabs in vacuum, at 0 K, with the film strained to the substrate. Indices are on the axes of each space group's standard setting. Each crystal was relaxed beforehand in r²SCAN+rVV10 in VASP. The learned potential PET-MAD ranked its faces and endings, and with D3 chose the arrangement, and but for magnetic metals and some other magnets set the film's thinning and inner displacements and each slab's far face, which DFT holds as they are. r²SCAN+rVV10 in our DFT code (PAW, 480 eV, dipole correction) relaxed up to 6 Å on each side of the interface, and the same atoms of each slab alone, for up to three pairs of endings. The values are those of the pair with the highest work of separation less the cost of its two cuts, which is the potential's less what the bare slabs gain in DFT.", "check_against_measurements": {"summary": "The works were compared with published values for 30 pairs. The 6 pairs of solid elements, whose values rest on estimated surface energies, were 0.27 J/m² off (root mean square), but the 24 of a metal on a carbide, nitride or boride, mostly measured as liquid drops and then raised by 28% (the median by which the solid metals' calculated surface energies exceed their liquids' measured surface tensions), were 1.3 J/m² too high on average, and their differences hardly beat predicting none (1.15 against 1.26 J/m²). The work functions of 41 faces, nearly all of elements, were 0.31 eV off, and 0.11 eV too low on average. Works between other compounds, and the distance, are unchecked. About a fifth of the library was added after this comparison: most of its magnets, ordered alloys and semimetals, every crystal of over 24 atoms, and those with Pr, Nd or a noble gas.", "properties": {"work of separation": {"bar": "missed, with an error in a change of 1.18 J/m², against a bar of 0.45 and 1.44 for predicting no change", "least_change_taken_as_resolved": "1.45 J/m²"}, "contact potential": {"bar": "missed, with an error in a change of 0.41 eV, against a bar of 0.30 and 0.82 for predicting no change", "least_change_taken_as_resolved": "0.45 eV"}}}, "known_limit": "Where our DFT code holds a lanthanide's 4f shell in the core, it uses pslibrary's PAW files with an added f projector. That projector was set by agreement with VASP, so a repeat in VASP isn't wholly independent.", "warnings": ["The 4f electrons of Ho are held in the core, as for a trivalent atom, by pslibrary's PAW files with an added f projector that was set by agreement with VASP.", "Nothing tests how far the two crystals would react in time, or whether this interface could be grown. Other faces, endings or oxygen contents can give very different values."], "substrate": {"formula": "YB12", "space_group": "Fm-3m", "lattice_lengths_A": [7.488, 7.488, 7.488], "face": "(111)", "cells_in_the_ending": 1, "outer_planes_before_relaxing": "B₆, B₃ at 1.5 Å, Y at 2.2 Å, B₃ at 2.9 Å", "on_the_relaxed_bare_face": "each element's outermost atom lies at a depth of 0.0 Å for B and 2.3 Å for Y", "bare_work_function_eV": 5.15}, "film": {"formula": "Ho", "space_group": "P6_3/mmc", "lattice_lengths_A": [3.595, 3.595, 5.544], "face": "(0001)", "cells_in_the_ending": 1, "outer_planes_before_relaxing": "Ho, Ho at 2.8 Å", "note": "The lattice lengths are the unstrained crystal's, and the bare levels the strained film's.", "bare_work_function_eV": 3.42}, "fit": "9 cells of Ho(0001) on 4 of YB₁₂(111), with [2-1-10] along [10-1], in 97.1 Å² and 201 atoms; the film is strained by −1.8% and −1.8% in the plane and +1.6% along its normal", "values": {"work_of_separation_J_per_m2": 4.58, "shortest_distance_across_A": 2.35, "contact_potential_eV": -1.73}, "standard_errors": {}, "definitions": {"work_of_separation_J_per_m2": "The energy to part the interface into two relaxed slabs, with the film still strained.", "shortest_distance_across_A": "The shortest distance between an atom of the substrate and one of the film.", "contact_potential_eV": "The film's work function less the substrate's, on the bare faces that join."}, "search": ["the learned potential PET-MAD, with D3's dispersion, relaxed 32 placings of 2 pairs of endings, and has a work of separation of 5.04 J/m² for this one", "YB₁₂ ends, before relaxing and in one cell of its face, in B₆, B₃ at 1.5 Å, Y at 2.2 Å, B₃ at 2.9 Å", "Ho ends, before relaxing and in one cell of its face, in Ho, Ho at 2.8 Å", "the potential has no spin, and was given Y in place of Ho"], "other_endings": [], "bonding": "shortest distance across 2.35 Å (Ho–B, the film's atom first); contacts within 1.17 times their covalent radii and 0.7 Å of both atoms' shortest: Ho–B 43.2 per nm² at 2.35–2.75 Å", "structure": {"cell_A": [[10.589, 0.0, 0.0], [-5.295, 9.171, 0.0], [0.0, 0.0, 38.4]], "symbols": "B B B Y B B B B B B B B B B B B Y B B B B B B B B B B B B Y B B B B B B B B B B B B Y B B B B B B B B B B B B Y B B B B B B B B B B B B Y B B B B B B B B B B B B Y B B B B B B B B B B B B Y B B B B B B B B B B B B Y B B B B B B B B B B B B Y B B B B B B B B B B B B Y B B B B B B B B B B B B Y B B B B B B B B B Ho Ho Ho Ho Ho Ho Ho Ho Ho Ho Ho Ho Ho Ho Ho Ho Ho Ho Ho Ho Ho Ho Ho Ho Ho Ho Ho Ho Ho Ho Ho Ho Ho Ho Ho Ho Ho Ho Ho Ho Ho Ho Ho Ho Ho", "substrate_atoms": 156, "positions_from_the_learned_potential_A": [[1.85, 2.0, 6.65], [2.65, 0.61, 6.65], [3.45, 1.99, 6.65], [10.58, 0.0, 7.16], [0.87, 2.57, 7.86], [-0.0, 4.06, 7.86], [-0.87, 2.56, 7.86], [3.5, 3.06, 9.32], [1.79, 3.06, 9.32], [4.4, 1.5, 9.31], [3.54, 0.02, 9.31], [0.89, 1.51, 9.31], [1.75, 0.02, 9.31], [-0.89, 3.57, 10.77], [-0.0, 2.03, 10.77], [0.89, 3.57, 10.77], [2.65, 1.53, 11.46], [-1.75, 4.07, 12.16], [0.0, 1.03, 12.16], [1.75, 4.07, 12.16], [3.51, -0.0, 13.62], [1.79, -0.0, 13.62], [1.75, 3.04, 13.62], [0.89, 1.55, 13.62], [-1.75, 3.04, 13.62], [-0.89, 1.55, 13.62], [4.38, 0.49, 15.07], [2.67, 3.55, 15.07], [0.88, 0.54, 15.07], [-0.0, 3.05, 15.79], [3.52, 0.96, 16.48], [2.7, 2.57, 16.48], [1.72, 1.05, 16.49], [0.82, 1.48, 18.01], [9.67, 1.55, 17.75], [-0.9, 4.58, 18.12], [8.8, 3.05, 18.11], [0.83, 4.58, 17.71], [1.75, 3.08, 17.94], [-0.8, 6.58, 6.65], [-0.0, 5.2, 6.65], [0.8, 6.58, 6.65], [7.94, 4.59, 7.16], [-1.78, 7.15, 7.86], [-2.65, 8.65, 7.86], [-3.51, 7.14, 7.86], [0.86, 7.64, 9.32], [-0.86, 7.64, 9.32], [1.75, 6.09, 9.31], [0.9, 4.6, 9.31], [-1.76, 6.09, 9.31], [-0.9, 4.6, 9.31], [-3.54, 8.16, 10.77], [-2.65, 6.61, 10.77], [-1.76, 8.16, 10.77], [0.0, 6.11, 11.46], [-4.4, 8.65, 12.16], [-2.65, 5.62, 12.16], [-0.89, 8.65, 12.16], [0.86, 4.59, 13.62], [-0.86, 4.59, 13.62], [-0.89, 7.62, 13.62], [-1.75, 6.13, 13.62], [-4.4, 7.62, 13.62], [-3.54, 6.13, 13.62], [1.77, 5.09, 15.04], [0.01, 8.14, 15.04], [-1.74, 5.09, 15.12], [-2.64, 7.64, 15.79], [0.95, 5.65, 16.4], [0.08, 7.15, 16.41], [-0.86, 5.6, 16.58], [-1.75, 6.08, 18.12], [7.06, 6.09, 18.13], [-3.55, 9.14, 17.94], [6.2, 7.59, 17.72], [-1.7, 9.13, 18.0], [-0.89, 7.58, 17.74], [7.15, 2.0, 6.65], [7.94, 0.61, 6.65], [8.74, 1.99, 6.65], [5.29, 0.0, 7.16], [6.16, 2.57, 7.86], [5.29, 4.06, 7.86], [4.43, 2.56, 7.86], [8.8, 3.06, 9.32], [7.08, 3.06, 9.32], [9.7, 1.5, 9.31], [8.84, 0.02, 9.31], [6.18, 1.51, 9.31], [7.04, 0.02, 9.31], [4.4, 3.57, 10.77], [5.29, 2.03, 10.77], [6.19, 3.57, 10.77], [7.94, 1.53, 11.46], [3.54, 4.07, 12.16], [5.29, 1.03, 12.16], [7.05, 4.07, 12.16], [3.51, 9.17, 13.62], [7.08, -0.0, 13.62], [7.05, 3.04, 13.62], [6.19, 1.55, 13.62], [3.54, 3.04, 13.62], [4.4, 1.55, 13.62], [9.69, 0.5, 15.04], [7.93, 3.55, 15.12], [6.17, 0.5, 15.04], [5.29, 3.05, 15.79], [8.81, 0.94, 16.41], [7.92, 2.52, 16.58], [7.07, 0.93, 16.41], [6.21, 1.56, 17.72], [4.44, 1.52, 17.94], [4.46, 4.6, 17.74], [3.53, 3.13, 18.0], [6.19, 4.59, 18.11], [7.07, 3.06, 18.12], [4.5, 6.58, 6.65], [5.29, 5.2, 6.65], [6.09, 6.58, 6.65], [2.64, 4.59, 7.16], [3.51, 7.15, 7.86], [2.64, 8.65, 7.86], [1.78, 7.14, 7.86], [6.15, 7.64, 9.32], [4.44, 7.64, 9.32], [7.05, 6.09, 9.31], [6.19, 4.6, 9.31], [3.54, 6.09, 9.31], [4.39, 4.6, 9.31], [1.76, 8.16, 10.77], [2.65, 6.61, 10.77], [3.54, 8.16, 10.77], [5.29, 6.11, 11.46], [0.89, 8.65, 12.16], [2.65, 5.62, 12.16], [4.4, 8.65, 12.16], [6.15, 4.59, 13.62], [4.44, 4.59, 13.62], [4.4, 7.62, 13.62], [3.54, 6.13, 13.62], [0.89, 7.62, 13.62], [1.75, 6.13, 13.62], [7.05, 5.11, 15.12], [5.29, 8.16, 15.04], [3.53, 5.11, 15.04], [2.65, 7.64, 15.83], [6.17, 5.63, 16.58], [5.22, 7.17, 16.4], [4.35, 5.66, 16.41], [3.54, 6.07, 17.99], [1.76, 6.06, 17.98], [7.02, 0.02, 17.99], [0.85, 7.64, 17.98], [8.85, 0.02, 17.99], [4.45, 7.66, 17.98], [7.95, 4.56, 31.75], [-0.88, 5.59, 28.95], [-2.64, 4.58, 26.04], [-0.87, 5.59, 23.16], [-2.64, 4.58, 20.02], [0.89, 4.56, 31.75], [2.65, 5.59, 28.95], [0.89, 4.58, 26.04], [2.65, 5.61, 23.14], [0.93, 4.55, 20.07], [4.42, 4.56, 31.75], [6.18, 5.59, 28.95], [4.42, 4.58, 26.04], [6.19, 5.6, 23.16], [4.42, 4.62, 20.1], [9.71, 1.51, 31.75], [0.89, 2.54, 28.95], [-0.88, 1.52, 26.04], [0.9, 2.53, 23.13], [9.69, 1.51, 20.11], [2.65, 1.51, 31.75], [4.42, 2.54, 28.95], [2.65, 1.52, 26.04], [4.41, 2.54, 23.13], [2.65, 1.52, 19.93], [6.18, 1.51, 31.75], [7.95, 2.54, 28.95], [6.18, 1.52, 26.04], [7.94, 2.54, 23.16], [6.14, 1.52, 20.08], [6.18, 7.62, 31.75], [-2.64, 8.65, 28.95], [-4.41, 7.63, 26.04], [-2.63, 8.66, 23.13], [-4.39, 7.69, 20.07], [-0.88, 7.62, 31.75], [0.89, 8.65, 28.95], [-0.88, 7.63, 26.04], [0.9, 8.65, 23.13], [-0.84, 7.63, 20.1], [2.65, 7.62, 31.75], [4.42, 8.65, 28.95], [2.65, 7.63, 26.04], [4.41, 8.64, 23.13], [2.65, 7.64, 19.79]], "relaxed_positions_A": [[1.85, 2.0, 6.65], [2.65, 0.61, 6.65], [3.45, 1.99, 6.65], [10.58, 0.0, 7.16], [0.87, 2.57, 7.86], [-0.0, 4.06, 7.86], [-0.87, 2.56, 7.86], [3.5, 3.06, 9.32], [1.79, 3.06, 9.32], [4.4, 1.5, 9.31], [3.54, 0.02, 9.31], [0.89, 1.51, 9.31], [1.75, 0.02, 9.31], [-0.89, 3.57, 10.77], [-0.0, 2.03, 10.77], [0.89, 3.57, 10.77], [2.65, 1.53, 11.46], [-1.75, 4.07, 12.16], [0.0, 1.03, 12.16], [1.75, 4.07, 12.16], [3.51, 0.0, 13.62], [1.79, 0.0, 13.62], [1.75, 3.04, 13.62], [0.89, 1.55, 13.62], [-1.75, 3.04, 13.62], [-0.89, 1.55, 13.62], [4.39, 0.52, 15.08], [2.64, 3.54, 15.08], [0.9, 0.52, 15.08], [0.02, 3.05, 15.78], [3.55, 1.01, 16.51], [2.65, 2.57, 16.51], [1.74, 1.0, 16.51], [0.84, 1.51, 18.01], [9.67, 1.59, 17.77], [-0.88, 4.63, 18.18], [8.79, 3.04, 18.18], [0.81, 4.59, 17.77], [1.76, 3.11, 18.01], [-0.8, 6.58, 6.65], [-0.0, 5.2, 6.65], [0.8, 6.58, 6.65], [7.94, 4.59, 7.16], [-1.78, 7.15, 7.86], [-2.65, 8.65, 7.86], [-3.51, 7.14, 7.86], [0.86, 7.64, 9.32], [-0.86, 7.64, 9.32], [1.75, 6.09, 9.31], [0.9, 4.6, 9.31], [-1.76, 6.09, 9.31], [-0.9, 4.6, 9.31], [-3.54, 8.16, 10.77], [-2.65, 6.61, 10.77], [-1.76, 8.16, 10.77], [0.0, 6.11, 11.46], [-4.4, 8.65, 12.16], [-2.65, 5.62, 12.16], [-0.89, 8.65, 12.16], [0.86, 4.59, 13.62], [-0.86, 4.59, 13.62], [-0.89, 7.62, 13.62], [-1.75, 6.13, 13.62], [-4.4, 7.62, 13.62], [-3.54, 6.13, 13.62], [1.77, 5.1, 15.05], [0.01, 8.15, 15.05], [-1.74, 5.1, 15.13], [-2.65, 7.67, 15.78], [0.92, 5.64, 16.41], [0.05, 7.15, 16.42], [-0.87, 5.61, 16.59], [-1.73, 6.1, 18.18], [7.02, 6.1, 18.18], [-3.58, 9.15, 18.01], [6.21, 7.59, 17.78], [-1.73, 9.14, 18.01], [-0.92, 7.59, 17.78], [7.15, 2.0, 6.65], [7.94, 0.61, 6.65], [8.74, 1.99, 6.65], [5.29, 0.0, 7.16], [6.16, 2.57, 7.86], [5.29, 4.06, 7.86], [4.43, 2.56, 7.86], [8.8, 3.06, 9.32], [7.08, 3.06, 9.32], [9.7, 1.5, 9.31], [8.84, 0.02, 9.31], [6.18, 1.51, 9.31], [7.04, 0.02, 9.31], [4.4, 3.57, 10.77], [5.29, 2.03, 10.77], [6.19, 3.57, 10.77], [7.94, 1.53, 11.46], [3.54, 4.07, 12.16], [5.29, 1.03, 12.16], [7.05, 4.07, 12.16], [3.51, 9.17, 13.62], [7.08, 0.0, 13.62], [7.05, 3.04, 13.62], [6.19, 1.55, 13.62], [3.54, 3.04, 13.62], [4.4, 1.55, 13.62], [9.7, 0.51, 15.05], [7.95, 3.54, 15.13], [6.18, 0.5, 15.05], [5.27, 3.04, 15.78], [8.81, 0.96, 16.41], [7.95, 2.53, 16.59], [7.07, 0.96, 16.42], [6.2, 1.58, 17.78], [4.45, 1.51, 18.01], [4.47, 4.59, 17.78], [3.53, 3.11, 18.01], [6.17, 4.62, 18.18], [7.09, 3.04, 18.18], [4.5, 6.58, 6.65], [5.29, 5.2, 6.65], [6.09, 6.58, 6.65], [2.64, 4.59, 7.16], [3.51, 7.15, 7.86], [2.64, 8.65, 7.86], [1.78, 7.14, 7.86], [6.15, 7.64, 9.32], [4.44, 7.64, 9.32], [7.05, 6.09, 9.31], [6.19, 4.6, 9.31], [3.54, 6.09, 9.31], [4.39, 4.6, 9.31], [1.76, 8.16, 10.77], [2.65, 6.61, 10.77], [3.54, 8.16, 10.77], [5.29, 6.11, 11.46], [0.89, 8.65, 12.16], [2.65, 5.62, 12.16], [4.4, 8.65, 12.16], [6.15, 4.59, 13.62], [4.44, 4.59, 13.62], [4.4, 7.62, 13.62], [3.54, 6.13, 13.62], [0.89, 7.62, 13.62], [1.75, 6.13, 13.62], [7.05, 5.1, 15.13], [5.29, 8.15, 15.05], [3.53, 5.1, 15.05], [2.64, 7.64, 15.88], [6.16, 5.61, 16.59], [5.23, 7.15, 16.42], [4.36, 5.64, 16.42], [3.54, 6.07, 17.99], [1.75, 6.08, 17.99], [7.03, 0.04, 18.0], [0.83, 7.65, 18.0], [8.85, 0.03, 17.98], [4.45, 7.65, 17.99], [7.95, 4.57, 31.48], [-0.87, 5.6, 28.68], [-2.64, 4.58, 25.77], [-0.89, 5.6, 23.05], [-2.65, 4.59, 20.05], [0.89, 4.57, 31.48], [2.66, 5.6, 28.68], [0.89, 4.58, 25.77], [2.64, 5.63, 22.99], [0.92, 4.58, 20.12], [4.42, 4.57, 31.48], [6.19, 5.6, 28.68], [4.42, 4.58, 25.77], [6.19, 5.6, 23.04], [4.38, 4.59, 20.14], [9.72, 1.51, 31.48], [0.89, 2.54, 28.68], [-0.87, 1.52, 25.77], [0.89, 2.54, 23.02], [9.72, 1.49, 20.12], [2.66, 1.51, 31.48], [4.42, 2.54, 28.68], [2.66, 1.52, 25.77], [4.39, 2.54, 23.02], [2.65, 1.53, 19.93], [6.19, 1.51, 31.48], [7.95, 2.54, 28.68], [6.19, 1.52, 25.77], [7.94, 2.55, 23.05], [6.16, 1.5, 20.14], [6.19, 7.62, 31.48], [-2.64, 8.65, 28.68], [-4.4, 7.64, 25.77], [-2.65, 8.68, 23.02], [-4.42, 7.67, 20.13], [-0.87, 7.62, 31.48], [0.89, 8.65, 28.68], [-0.87, 7.64, 25.77], [0.9, 8.65, 22.99], [-0.85, 7.67, 20.14], [2.66, 7.62, 31.48], [4.42, 8.65, 28.68], [2.66, 7.64, 25.77], [4.4, 8.65, 22.99], [2.65, 7.64, 19.76]], "largest_force_eV_per_A": 0.043}, "run_times": ["structure search with the learned potential PET-MAD and D3 (201 atoms): 1,392 s on 16 vCPUs (AMD EPYC).", "r²SCAN+rVV10 relaxation of a slab in our DFT code, 3 runs (45 to 201 atoms): 70 to 597 s each on 16 vCPUs (AMD EPYC).", "r²SCAN+rVV10 single point of a slab in our DFT code, 3 runs (45 to 201 atoms): 99 to 516 s each on 16 vCPUs (AMD EPYC, Intel Xeon)."]}